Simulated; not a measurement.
{"formula": "CaSc5Pt6", "space_group": "Cmmm", "property": "relaxed structure and formation energy", "method": {"name": "r²SCAN", "program": "our DFT code", "known_error": "On alloys and other crystals with few anions or none in our tests, it missed measured formation enthalpies by 0.05 eV per atom and volumes by 1.5% on average. Its competing phases and elements may have used any of our builds. Put on one zero, their energies agreed within 0.13 meV per atom in nine of ten, but about one magnetic run in fifty ended in another state."}, "notes": ["A learned potential took the relaxation's first steps, and DFT finished it. No distortion of lower symmetry was looked for, except any that an order of spins or orbitals brings, so the crystal may be unstable against one.", "The values with spin–orbit coupling rest on a further run, with no atom moved. All the others leave it out. In our tests on six compounds, our DFT code and VASP differed by 0.01 eV per atom on average in the coupling's effect on the formation energy.", "The hull is built from a list of measured and predicted phases of these elements, in the same method. Most of those were relaxed by a learned potential and then loosely by DFT, which in a few left the potential's cell as it was.", "In our tests the cohesive energies of 22 transition metals missed by 0.4 eV per atom on average, and a compound carries its elements' errors in proportion.", "The states at the Fermi level are averaged over about 0.1 eV.", "A label such as Sc1 counts that element's sites, in the structure's order.", "The formation energy is relative to fcc Ca, hcp Sc (ferromagnetic in r²SCAN, unlike the real metal; the moments lower that metal by about 40 meV per Sc atom) and fcc Pt.", "Our list of phases has no other structure of this formula, so none was compared."], "structure": {"cell": {"a": 4.66, "b": 14.103, "c": 6.635}, "sites": [["Ca", "2a", 0, 0, 0], ["Sc", "2d", 0, 0, 0.5], ["Sc", "4i", 0, 0.3346, 0], ["Sc", "4j", 0, 0.3343, 0.5], ["Pt", "4l", 0, 0.5, 0.2716], ["Pt", "8n", 0, 0.176, 0.2543]], "relaxed_in": "r²SCAN", "before_relaxation": {"source": "a calculated one from the Alexandria database", "space_group": "Cmmm", "cell": {"a": 4.714, "b": 14.268, "c": 6.579}, "sites": [["Ca", "2a", 0, 0, 0], ["Sc", "2d", 0, 0, 0.5], ["Sc", "4i", 0, 0.3348, 0], ["Sc", "4j", 0, 0.3345, 0.5], ["Pt", "4l", 0, 0.5, 0.269], ["Pt", "8n", 0, 0.1759, 0.2544]]}}, "values": {"formation_energy_eV_per_atom": -1.241, "energy_above_hull_meV_per_atom": 27, "cohesive_energy_eV_per_atom": 5.93, "band_gap_eV": 0.0, "states_at_fermi_level_per_eV_per_atom": 0.5, "unenhanced_sommerfeld_coefficient_mJ_per_K2_per_mol_of_atoms": 1.19, "density_g_per_cm3": 10.93, "volume_Å3_per_atom": 18.17, "magnetic_order": "none", "formation_energy_with_spin_orbit_eV_per_atom": -1.208, "band_gap_with_spin_orbit_eV": 0.0, "states_at_fermi_level_with_spin_orbit_per_eV_per_atom": 0.52, "dimensions_of_bonding": 3, "is_polar": false, "nearest_neighbours_Å": {"Sc–Pt": 2.76, "Ca–Pt": 2.95}, "neighbours": {"Ca": "8 Pt (4 at 2.95 and 4 at 3.00 Å) and 6 Sc (4 at 3.30 and 2 at 3.32 Å)", "Sc1": "8 Pt (4 at 2.78 and 4 at 2.97 Å), 4 Sc at 3.30 Å and 2 Ca at 3.32 Å", "Sc2": "8 Pt (2 at 2.80, 4 at 2.88 and 2 at 2.95 Å), 2 Ca at 3.30 Å and 4 Sc (2 at 3.32 and 2 at 3.33 Å)", "Sc3": "8 Pt (2 at 2.76, 2 at 2.79 and 4 at 2.85 Å) and 6 Sc (2 at 3.30, 2 at 3.32 and 2 at 3.33 Å)", "Pt1": "6 Sc (2 at 2.78, 2 at 2.79 and 2 at 2.95 Å), 2 Ca at 2.95 Å and 1 Pt at 3.03 Å", "Pt2": "7 Sc at 2.76 to 2.97 Å, 1 Ca at 3.00 Å and 3 Pt (2 at 3.13 and 1 at 3.26 Å)"}, "lowest_mixture_of_other_formulas": [{"formula": "CaSc3Pt4", "space_group": "P4/mmm", "share_of_atoms": 0.667, "formation_energy_eV_per_atom": -1.243, "structure_is_by_analogy": true}, {"formula": "ScPt", "space_group": "Cmcm", "share_of_atoms": 0.333, "formation_energy_eV_per_atom": -1.32, "structure_is_from": "OQMD"}], "energy_above_that_mixture_meV_per_atom": 27}, "notes_on_the_results": {"notes": ["The ScPt in the mixture lies 15 meV per atom below a measured form, which is in space group Pm-3m (COD 1523662).", "The relaxed crystal is itself among the listed phases, one from Alexandria.", "No lower state came from starting with parallel or opposed spins."]}, "run_times": {"relaxation_and_ground_state": ["The learned potential PET-MAD, first guess at the structure, which DFT may not use (12 atoms): 11 s on 4 vCPUs (AMD EPYC).", "Our DFT code, r²SCAN single point, 10 runs (12 atoms): from 12 s (144 k-points, light settings) to 33 s (144 k-points, spin-polarised, light settings) on 4 vCPUs (AMD EPYC), summing to 3.7 min.", "Our DFT code, r²SCAN single point (12 atoms, 432 k-points): 13 s on 16 vCPUs (AMD EPYC).", "Our DFT code, r²SCAN relaxation, 2 runs (12 atoms, 5 steps): 13 s (200 k-points) and 21 s (432 k-points) on 16 vCPUs (AMD EPYC).", "Our DFT code, r²SCAN single point with band energies (12 atoms, 192 k-points, bands at 188 k-points): 14 s on 16 vCPUs (AMD EPYC).", "Our DFT code, r²SCAN single point with density of states (12 atoms, 135 k-points, 1,080-point k-mesh for the density of states): 14 s on 16 vCPUs (AMD EPYC).", "Our DFT code, r²SCAN+SOC single point with density of states (12 atoms, 135 k-points, 1,080-point k-mesh for the density of states): 56 s on 16 vCPUs (AMD EPYC).", "Together these used 50 vCPU-minutes."]}}